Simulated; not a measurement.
{"material": "amorphous La₁O₀.₉₁N₀.₃₉ on GaN", "family": "amorphous insulators on GaN and silicon carbide", "design": {"channel": "GaN", "host": "La", "guest": null, "share": 0.3, "nitrogen": 0.3}, "what": "one periodic stack of partly crystallised La₁O₀.₉₁N₀.₃₉ and GaN(0001), with two interfaces", "formula": "Ga120La43H18N139O45", "method": "Quenched from the melt with the learned potential PET-MAD, and partly relaxed in r²SCAN with the channel's inner planes held. The barriers use this stack's line-up, HSE06 edges for the channel, and dielectric-dependent PBE0 edges for the vibrating glass. The channel is two mirrored halves, whose backs are capped with hydrogen and face each other across a gap.", "check_against_measurements": {"summary": "Barriers for holes were compared with 18 photoemission values from three groups, mostly of simple oxides on GaN. A change of insulator within one group's values was 0.63 eV off, against 1.03 eV for predicting no change, but among the metal oxides alone it was hardly better than predicting no change. Barriers for electrons failed the same check (1.6 eV off, no better than no change), and oxynitrides, the interface's own dipole and the other properties are unchecked.", "properties": {"barrier for holes": {"bar": "missed, with an error in a change of 0.63 eV, where 0.5 was allowed and predicting no change gives 1.03", "least_change_taken_as_resolved": "0.65 eV"}}, "failed": {"barrier for electrons": "an error in a change of 1.63 eV, against a bar of 0.50 and 1.60 for predicting no change"}}, "known_limit": "Against 12 measured cases on GaN and SiC, ten of this method's conduction edges were within about 0.8 eV, as often high as low. MgO's was about 3 eV too low, and that of an oxide of Al and Ti 1.5 eV too high. So a change in the barrier for electrons between insulators was no better than predicting none.", "caveats": ["By our own rule, a cell is partly crystallised if its cations' strongest Bragg peak is over half a perfect crystal's. Glassy ones have 0.15 to 0.4 of it, and some lie between.", "The hybrid's gaps of these glasses can miss those of real films by about 2 eV either way. Silica's is 9.9 eV against a measured 8.9 (Afanas'ev and Stesmans, 2000), and MgO's barriers on GaN are 2.3 eV for holes and 0.1 for electrons, against a measured 1.2 and 2.8 (Supardan and colleagues, 2019)."], "against_photoemission": "This very pair wasn't compared. In the check's La₂O₃ on GaN, the barrier for holes is 0.97 eV below one group's measured value. Nitrogen moves the valence edge, and this design may miss by another amount.", "quench_ps": 13.8, "partly_crystallised": true, "strongest_bragg_peak_of_the_cations": 0.569, "barriers_ev": {"electrons": 0.076, "holes": -0.43}, "r2scan_gap_at_one_k_point_ev": 0.455, "largest_force_left_ev_angstrom": 0.187, "structure_from_learned_potential": {"lattice_angstrom": [[9.567, 5.524, 0.0], [-9.567, 5.524, 0.0], [0.0, 0.0, 50.037]], "sites_fractional": [["Ga", 0.9969, 0.4853, 0.5625], ["Ga", 0.166, 0.8308, 0.5622], ["Ga", 0.0135, 0.0195, 0.5607], ["Ga", 0.1552, 0.3058, 0.5635], ["Ga", 0.3369, 0.6618, 0.5649], ["Ga", 0.3362, 0.1645, 0.5512], ["Ga", 0.4983, 0.4902, 0.5658], ["Ga", 0.6793, 0.8536, 0.5606], ["Ga", 0.5033, 0.0024, 0.5635], ["Ga", 0.6713, 0.3352, 0.5533], ["Ga", 0.8339, 0.6757, 0.562], ["Ga", 0.8235, 0.1445, 0.5595], ["N", 0.1655, 0.6598, 0.5505], ["N", 0.335, 0.9952, 0.5483], ["N", 0.1756, 0.1678, 0.5435], ["N", 0.3269, 0.4869, 0.5517], ["N", 0.4989, 0.8334, 0.5494], ["N", 0.5041, 0.334, 0.5465], ["N", 0.6604, 0.6675, 0.5506], ["N", 0.8454, 0.997, 0.5439], ["N", 0.6654, 0.1655, 0.5475], ["N", 0.8377, 0.5053, 0.5492], ["N", 0.0042, 0.8408, 0.5493], ["N", 0.9941, 0.319, 0.549], ["Ga", 0.1674, 0.6655, 0.5102], ["Ga", 0.3334, 0.9962, 0.5082], ["Ga", 0.1648, 0.1669, 0.506], ["Ga", 0.332, 0.4977, 0.511], ["Ga", 0.4993, 0.8323, 0.5098], ["Ga", 0.5008, 0.3361, 0.5069], ["Ga", 0.6652, 0.667, 0.5103], ["Ga", 0.8345, 0.999, 0.5068], ["Ga", 0.6662, 0.1642, 0.5079], ["Ga", 0.837, 0.5036, 0.5085], ["Ga", 0.0008, 0.8356, 0.5097], ["Ga", 0.9999, 0.3313, 0.5095], ["N", 0.0, 0.5, 0.496], ["N", 0.1667, 0.8333, 0.496], ["N", 0.0, 0.0, 0.496], ["N", 0.1667, 0.3333, 0.496], ["N", 0.3333, 0.6667, 0.496], ["N", 0.3333, 0.1667, 0.496], ["N", 0.5, 0.5, 0.496], ["N", 0.6667, 0.8333, 0.496], ["N", 0.5, 0.0, 0.496], ["N", 0.6667, 0.3333, 0.496], ["N", 0.8333, 0.6667, 0.496], ["N", 0.8333, 0.1667, 0.496], ["Ga", 0.0, 0.5, 0.4569], ["Ga", 0.1667, 0.8333, 0.4569], ["Ga", 0.0, 0.0, 0.4569], ["Ga", 0.1667, 0.3333, 0.4569], ["Ga", 0.3333, 0.6667, 0.4569], ["Ga", 0.3333, 0.1667, 0.4569], ["Ga", 0.5, 0.5, 0.4569], ["Ga", 0.6667, 0.8333, 0.4569], ["Ga", 0.5, 0.0, 0.4569], ["Ga", 0.6667, 0.3333, 0.4569], ["Ga", 0.8333, 0.6667, 0.4569], ["Ga", 0.8333, 0.1667, 0.4569], ["N", 0.1667, 0.6667, 0.4441], ["N", 0.3333, 1.0, 0.4441], ["N", 0.1667, 0.1667, 0.4441], ["N", 0.3333, 0.5, 0.4441], ["N", 0.5, 0.8333, 0.4441], ["N", 0.5, 0.3333, 0.4441], ["N", 0.6667, 0.6667, 0.4441], ["N", 0.8333, 1.0, 0.4441], ["N", 0.6667, 0.1667, 0.4441], ["N", 0.8333, 0.5, 0.4441], ["N", 0.0, 0.8333, 0.4441], ["N", 1.0, 0.3333, 0.4441], ["Ga", 0.1667, 0.6667, 0.405], ["Ga", 0.3333, 1.0, 0.405], ["Ga", 0.1667, 0.1667, 0.405], ["Ga", 0.3333, 0.5, 0.405], ["Ga", 0.5, 0.8333, 0.405], ["Ga", 0.5, 0.3333, 0.405], ["Ga", 0.6667, 0.6667, 0.405], ["Ga", 0.8333, 1.0, 0.405], ["Ga", 0.6667, 0.1667, 0.405], ["Ga", 0.8333, 0.5, 0.405], ["Ga", 0.0, 0.8333, 0.405], ["Ga", 1.0, 0.3333, 0.405], ["N", 0.0, 0.5, 0.3922], ["N", 0.1667, 0.8333, 0.3922], ["N", 0.0, 0.0, 0.3922], ["N", 0.1667, 0.3333, 0.3922], ["N", 0.3333, 0.6667, 0.3922], ["N", 0.3333, 0.1667, 0.3922], ["N", 0.5, 0.5, 0.3922], ["N", 0.6667, 0.8333, 0.3922], ["N", 0.5, 0.0, 0.3922], ["N", 0.6667, 0.3333, 0.3922], ["N", 0.8333, 0.6667, 0.3922], ["N", 0.8333, 0.1667, 0.3922], ["Ga", 0.0, 0.5, 0.3531], ["Ga", 0.1667, 0.8333, 0.3531], ["Ga", 0.0, 0.0, 0.3531], ["Ga", 0.1667, 0.3333, 0.3531], ["Ga", 0.3333, 0.6667, 0.3531], ["Ga", 0.3333, 0.1667, 0.3531], ["Ga", 0.5, 0.5, 0.3531], ["Ga", 0.6667, 0.8333, 0.3531], ["Ga", 0.5, 0.0, 0.3531], ["Ga", 0.6667, 0.3333, 0.3531], ["Ga", 0.8333, 0.6667, 0.3531], ["Ga", 0.8333, 0.1667, 0.3531], ["N", 0.1667, 0.6667, 0.3403], ["N", 0.3333, 1.0, 0.3403], ["N", 0.1667, 0.1667, 0.3403], ["N", 0.3333, 0.5, 0.3403], ["N", 0.5, 0.8333, 0.3403], ["N", 0.5, 0.3333, 0.3403], ["N", 0.6667, 0.6667, 0.3403], ["N", 0.8333, 1.0, 0.3403], ["N", 0.6667, 0.1667, 0.3403], ["N", 0.8333, 0.5, 0.3403], ["N", 0.0, 0.8333, 0.3403], ["N", 1.0, 0.3333, 0.3403], ["H", 0.3333, 1.0, 0.3199], ["H", 0.1667, 0.1667, 0.3199], ["H", 0.3333, 0.5, 0.3199], ["H", 0.5, 0.8333, 0.3199], ["H", 0.6667, 0.6667, 0.3199], ["H", 0.6667, 0.1667, 0.3199], ["H", 0.8333, 0.5, 0.3199], ["H", 0.0, 0.8333, 0.3199], ["H", 1.0, 0.3333, 0.3199], ["Ga", 0.9976, 0.4944, 0.9995], ["Ga", 0.167, 0.8291, 0.998], ["Ga", 0.0029, 0.0003, 0.9996], ["Ga", 0.1725, 0.3334, 0.9991], ["Ga", 0.3473, 0.6641, 0.0013], ["Ga", 0.3398, 0.1711, 0.9982], ["Ga", 0.5007, 0.5237, 0.0011], ["Ga", 0.6442, 0.8169, 0.0021], ["Ga", 0.4936, 0.9953, 0.9996], ["Ga", 0.6676, 0.3398, 0.0082], ["Ga", 0.8332, 0.6704, 0.0008], ["Ga", 0.8309, 0.1607, 0.9972], ["N", 0.1708, 0.6623, 0.0103], ["N", 0.3307, 0.0004, 0.0116], ["N", 0.1705, 0.1665, 0.0118], ["N", 0.3284, 0.4949, 0.0153], ["N", 0.4957, 0.8385, 0.0156], ["N", 0.501, 0.3458, 0.0113], ["N", 0.6711, 0.6689, 0.0154], ["N", 0.8247, 0.9908, 0.0104], ["N", 0.6645, 0.1676, 0.011], ["N", 0.8373, 0.5048, 0.0135], ["N", 0.0037, 0.8334, 0.0123], ["N", 0.9985, 0.3265, 0.0112], ["Ga", 0.1679, 0.6668, 0.0512], ["Ga", 0.3324, 0.9996, 0.0513], ["Ga", 0.1672, 0.167, 0.0514], ["Ga", 0.332, 0.4989, 0.0534], ["Ga", 0.4994, 0.834, 0.0536], ["Ga", 0.4971, 0.3346, 0.0525], ["Ga", 0.6675, 0.6668, 0.0535], ["Ga", 0.8325, 0.9986, 0.0512], ["Ga", 0.6666, 0.164, 0.0523], ["Ga", 0.8364, 0.5032, 0.0532], ["Ga", 0.0013, 0.8341, 0.0517], ["Ga", 0.0004, 0.3322, 0.0512], ["N", 0.0, 0.5, 0.0647], ["N", 0.1667, 0.8333, 0.0647], ["N", 0.0, 0.0, 0.0647], ["N", 0.1667, 0.3333, 0.0647], ["N", 0.3333, 0.6667, 0.0647], ["N", 0.3333, 0.1667, 0.0647], ["N", 0.5, 0.5, 0.0647], ["N", 0.6667, 0.8333, 0.0647], ["N", 0.5, 0.0, 0.0647], ["N", 0.6667, 0.3333, 0.0647], ["N", 0.8333, 0.6667, 0.0647], ["N", 0.8333, 0.1667, 0.0647], ["Ga", 0.0, 0.5, 0.1038], ["Ga", 0.1667, 0.8333, 0.1038], ["Ga", 0.0, 0.0, 0.1038], ["Ga", 0.1667, 0.3333, 0.1038], ["Ga", 0.3333, 0.6667, 0.1038], ["Ga", 0.3333, 0.1667, 0.1038], ["Ga", 0.5, 0.5, 0.1038], ["Ga", 0.6667, 0.8333, 0.1038], ["Ga", 0.5, 0.0, 0.1038], ["Ga", 0.6667, 0.3333, 0.1038], ["Ga", 0.8333, 0.6667, 0.1038], ["Ga", 0.8333, 0.1667, 0.1038], ["N", 0.1667, 0.6667, 0.1166], ["N", 0.3333, 1.0, 0.1166], ["N", 0.1667, 0.1667, 0.1166], ["N", 0.3333, 0.5, 0.1166], ["N", 0.5, 0.8333, 0.1166], ["N", 0.5, 0.3333, 0.1166], ["N", 0.6667, 0.6667, 0.1166], ["N", 0.8333, 1.0, 0.1166], ["N", 0.6667, 0.1667, 0.1166], ["N", 0.8333, 0.5, 0.1166], ["N", 0.0, 0.8333, 0.1166], ["N", 1.0, 0.3333, 0.1166], ["Ga", 0.1667, 0.6667, 0.1557], ["Ga", 0.3333, 1.0, 0.1557], ["Ga", 0.1667, 0.1667, 0.1557], ["Ga", 0.3333, 0.5, 0.1557], ["Ga", 0.5, 0.8333, 0.1557], ["Ga", 0.5, 0.3333, 0.1557], ["Ga", 0.6667, 0.6667, 0.1557], ["Ga", 0.8333, 1.0, 0.1557], ["Ga", 0.6667, 0.1667, 0.1557], ["Ga", 0.8333, 0.5, 0.1557], ["Ga", 0.0, 0.8333, 0.1557], ["Ga", 1.0, 0.3333, 0.1557], ["N", 0.0, 0.5, 0.1685], ["N", 0.1667, 0.8333, 0.1685], ["N", 0.0, 0.0, 0.1685], ["N", 0.1667, 0.3333, 0.1685], ["N", 0.3333, 0.6667, 0.1685], ["N", 0.3333, 0.1667, 0.1685], ["N", 0.5, 0.5, 0.1685], ["N", 0.6667, 0.8333, 0.1685], ["N", 0.5, 0.0, 0.1685], ["N", 0.6667, 0.3333, 0.1685], ["N", 0.8333, 0.6667, 0.1685], ["N", 0.8333, 0.1667, 0.1685], ["Ga", 0.0, 0.5, 0.2076], ["Ga", 0.1667, 0.8333, 0.2076], ["Ga", 0.0, 0.0, 0.2076], ["Ga", 0.1667, 0.3333, 0.2076], ["Ga", 0.3333, 0.6667, 0.2076], ["Ga", 0.3333, 0.1667, 0.2076], ["Ga", 0.5, 0.5, 0.2076], ["Ga", 0.6667, 0.8333, 0.2076], ["Ga", 0.5, 0.0, 0.2076], ["Ga", 0.6667, 0.3333, 0.2076], ["Ga", 0.8333, 0.6667, 0.2076], ["Ga", 0.8333, 0.1667, 0.2076], ["N", 0.1667, 0.6667, 0.2204], ["N", 0.3333, 1.0, 0.2204], ["N", 0.1667, 0.1667, 0.2204], ["N", 0.3333, 0.5, 0.2204], ["N", 0.5, 0.8333, 0.2204], ["N", 0.5, 0.3333, 0.2204], ["N", 0.6667, 0.6667, 0.2204], ["N", 0.8333, 1.0, 0.2204], ["N", 0.6667, 0.1667, 0.2204], ["N", 0.8333, 0.5, 0.2204], ["N", 0.0, 0.8333, 0.2204], ["N", 1.0, 0.3333, 0.2204], ["H", 0.3333, 1.0, 0.2408], ["H", 0.1667, 0.1667, 0.2408], ["H", 0.3333, 0.5, 0.2408], ["H", 0.5, 0.8333, 0.2408], ["H", 0.6667, 0.6667, 0.2408], ["H", 0.6667, 0.1667, 0.2408], ["H", 0.8333, 0.5, 0.2408], ["H", 0.0, 0.8333, 0.2408], ["H", 1.0, 0.3333, 0.2408], ["O", 0.1583, 0.8118, 0.9605], ["La", 0.2395, 0.2855, 0.7513], ["La", 0.9157, 0.8385, 0.7458], ["O", 0.2247, 0.5659, 0.6591], ["N", 0.4911, 0.7102, 0.709], ["O", 0.7975, 0.9735, 0.7274], ["La", 0.0826, 0.3974, 0.6929], ["O", 0.6419, 0.4041, 0.9218], ["La", 0.9637, 0.6457, 0.9357], ["N", 0.5821, 0.2972, 0.653], ["O", 0.5761, 0.9489, 0.6662], ["O", 0.9523, 0.6687, 0.6487], ["N", 0.2492, 0.3056, 0.7025], ["La", 0.7449, 0.8714, 0.6815], ["O", 0.9416, 0.6427, 0.7597], ["O", 0.9789, 0.867, 0.7008], ["O", 0.8355, 0.6932, 0.5983], ["La", 0.908, 0.1716, 0.6214], ["N", 0.8127, 0.0746, 0.7979], ["N", 0.146, 0.6291, 0.8048], ["N", 0.3827, 0.0456, 0.8059], ["O", 0.0881, 0.3844, 0.7463], ["O", 0.213, 0.3632, 0.9626], ["La", 0.4988, 0.3806, 0.8099], ["La", 0.7283, 0.829, 0.8139], ["O", 0.9803, 0.4446, 0.5992], ["N", 0.7179, 0.4052, 0.7995], ["N", 0.5089, 0.9033, 0.8536], ["O", 0.825, 0.2817, 0.909], ["O", 0.1511, 0.0397, 0.7559], ["La", 0.3579, 0.7867, 0.6871], ["O", 0.489, 0.0292, 0.6002], ["La", 0.1431, 0.6168, 0.8747], ["La", 0.0238, 0.3417, 0.9378], ["La", 0.7118, 0.4205, 0.75], ["O", 0.0072, 0.007, 0.9624], ["O", 0.9193, 0.5977, 0.8647], ["La", 0.2047, 0.0671, 0.6909], ["N", 0.4932, 0.4217, 0.6016], ["La", 0.7095, 0.0513, 0.886], ["La", 0.4139, 0.169, 0.6205], ["O", 0.4155, 0.5133, 0.8991], ["O", 0.162, 0.8394, 0.599], ["O", 0.5321, 0.1031, 0.902], ["La", 0.4044, 0.0578, 0.752], ["N", 0.5034, 0.5931, 0.8289], ["La", 0.8581, 0.1746, 0.7532], ["La", 0.3688, 0.8309, 0.8108], ["La", 0.7839, 0.8575, 0.9455], ["O", 0.2183, 0.0453, 0.6473], ["La", 0.2585, 0.4961, 0.8171], ["La", 0.1226, 0.6408, 0.6219], ["O", 0.1363, 0.6417, 0.7082], ["O", 0.1764, 0.8626, 0.8956], ["La", 0.3902, 0.7702, 0.9381], ["O", 0.9419, 0.8261, 0.8174], ["N", 0.0774, 0.152, 0.5933], ["N", 0.3684, 0.787, 0.8611], ["N", 0.7359, 0.014, 0.5894], ["La", 0.9239, 0.624, 0.6935], ["O", 0.7174, 0.5902, 0.7143], ["O", 0.4892, 0.9708, 0.9626], ["O", 0.1437, 0.4013, 0.8578], ["O", 0.9207, 0.8314, 0.9162], ["O", 0.8195, 0.1543, 0.9601], ["La", 0.3653, 0.0194, 0.8689], ["O", 0.4957, 0.2861, 0.8555], ["La", 0.5674, 0.8826, 0.62], ["La", 0.6332, 0.2029, 0.9428], ["O", 0.5556, 0.6084, 0.6533], ["La", 0.67, 0.1987, 0.6818], ["La", 0.6975, 0.5293, 0.6301], ["O", 0.1658, 0.0661, 0.8544], ["La", 0.7138, 0.3738, 0.8792], ["N", 0.8208, 0.9494, 0.8588], ["La", 0.4936, 0.5037, 0.6961], ["La", 0.1846, 0.0155, 0.9357], ["La", 0.9567, 0.1719, 0.8362], ["La", 0.1645, 0.0368, 0.8065], ["O", 0.8961, 0.2509, 0.6662], ["N", 0.3569, 0.667, 0.6031], ["O", 0.4659, 0.3243, 0.7583], ["La", 0.4326, 0.408, 0.9379], ["O", 0.7087, 0.7529, 0.7699], ["O", 0.9506, 0.468, 0.9634], ["O", 0.8373, 0.3863, 0.7113], ["O", 0.3836, 0.1895, 0.9616], ["La", 0.1375, 0.6168, 0.7548], ["La", 0.3012, 0.3125, 0.8703], ["La", 0.5371, 0.706, 0.872], ["O", 0.3775, 0.0107, 0.7052], ["O", 0.2726, 0.2193, 0.9109], ["La", 0.9729, 0.8561, 0.8702], ["O", 0.8126, 0.6768, 0.9642], ["N", 0.4969, 0.6725, 0.9728], ["La", 0.0044, 0.9005, 0.6222], ["N", 0.2305, 0.2801, 0.8045], ["N", 0.6467, 0.1656, 0.7571], ["O", 0.1501, 0.5842, 0.9197], ["O", 0.366, 0.8214, 0.7617], ["La", 0.3482, 0.4881, 0.6264], ["La", 0.5756, 0.8266, 0.7478], ["La", 0.9249, 0.6053, 0.8124], ["O", 0.6011, 0.8458, 0.9154], ["O", 0.781, 0.2224, 0.8506], ["N", 0.8375, 0.9506, 0.6412], ["La", 0.6533, 0.169, 0.8089]]}, "structure_after_r2scan": {"lattice_angstrom": [[9.567, 5.524, 0.0], [-9.567, 5.524, 0.0], [0.0, 0.0, 50.037]], "sites_fractional": [["Ga", 0.9966, 0.4854, 0.5623], ["Ga", 0.1652, 0.8325, 0.5625], ["Ga", 0.0122, 0.0213, 0.5611], ["Ga", 0.1523, 0.3069, 0.5629], ["Ga", 0.3349, 0.6622, 0.5648], ["Ga", 0.3365, 0.1662, 0.5523], ["Ga", 0.4972, 0.4897, 0.5656], ["Ga", 0.6787, 0.854, 0.5607], ["Ga", 0.5027, 0.0008, 0.5635], ["Ga", 0.6705, 0.3354, 0.554], ["Ga", 0.8337, 0.6752, 0.5622], ["Ga", 0.8225, 0.1445, 0.5596], ["N", 0.1637, 0.6611, 0.5502], ["N", 0.3343, 0.9962, 0.5482], ["N", 0.1757, 0.1679, 0.5437], ["N", 0.3258, 0.4875, 0.5513], ["N", 0.4982, 0.8329, 0.549], ["N", 0.5044, 0.3345, 0.5461], ["N", 0.6608, 0.6681, 0.5505], ["N", 0.8449, 0.9978, 0.5438], ["N", 0.6646, 0.1657, 0.5475], ["N", 0.8374, 0.5049, 0.549], ["N", 0.0031, 0.8416, 0.5494], ["N", 0.9921, 0.3197, 0.5483], ["Ga", 0.1672, 0.6658, 0.5105], ["Ga", 0.3333, 0.9968, 0.5086], ["Ga", 0.1652, 0.1668, 0.5064], ["Ga", 0.3317, 0.4977, 0.5111], ["Ga", 0.4991, 0.8322, 0.5099], ["Ga", 0.5005, 0.3357, 0.5071], ["Ga", 0.6652, 0.6673, 0.5106], ["Ga", 0.8345, 0.999, 0.5069], ["Ga", 0.6661, 0.1644, 0.5082], ["Ga", 0.8368, 0.5036, 0.5088], ["Ga", 0.0006, 0.8359, 0.51], ["Ga", 0.9995, 0.3314, 0.5094], ["N", 0.0, 0.5, 0.496], ["N", 0.1667, 0.8333, 0.496], ["N", 0.0, 0.0, 0.496], ["N", 0.1667, 0.3333, 0.496], ["N", 0.3333, 0.6667, 0.496], ["N", 0.3333, 0.1667, 0.496], ["N", 0.5, 0.5, 0.496], ["N", 0.6667, 0.8333, 0.496], ["N", 0.5, 0.0, 0.496], ["N", 0.6667, 0.3333, 0.496], ["N", 0.8333, 0.6667, 0.496], ["N", 0.8333, 0.1667, 0.496], ["Ga", 0.0, 0.5, 0.4569], ["Ga", 0.1667, 0.8333, 0.4569], ["Ga", 0.0, 0.0, 0.4569], ["Ga", 0.1667, 0.3333, 0.4569], ["Ga", 0.3333, 0.6667, 0.4569], ["Ga", 0.3333, 0.1667, 0.4569], ["Ga", 0.5, 0.5, 0.4569], ["Ga", 0.6667, 0.8333, 0.4569], ["Ga", 0.5, 0.0, 0.4569], ["Ga", 0.6667, 0.3333, 0.4569], ["Ga", 0.8333, 0.6667, 0.4569], ["Ga", 0.8333, 0.1667, 0.4569], ["N", 0.1667, 0.6667, 0.4441], ["N", 0.3333, 1.0, 0.4441], ["N", 0.1667, 0.1667, 0.4441], ["N", 0.3333, 0.5, 0.4441], ["N", 0.5, 0.8333, 0.4441], ["N", 0.5, 0.3333, 0.4441], ["N", 0.6667, 0.6667, 0.4441], ["N", 0.8333, 1.0, 0.4441], ["N", 0.6667, 0.1667, 0.4441], ["N", 0.8333, 0.5, 0.4441], ["N", 0.0, 0.8333, 0.4441], ["N", 1.0, 0.3333, 0.4441], ["Ga", 0.1667, 0.6667, 0.405], ["Ga", 0.3333, 1.0, 0.405], ["Ga", 0.1667, 0.1667, 0.405], ["Ga", 0.3333, 0.5, 0.405], ["Ga", 0.5, 0.8333, 0.405], ["Ga", 0.5, 0.3333, 0.405], ["Ga", 0.6667, 0.6667, 0.405], ["Ga", 0.8333, 1.0, 0.405], ["Ga", 0.6667, 0.1667, 0.405], ["Ga", 0.8333, 0.5, 0.405], ["Ga", 0.0, 0.8333, 0.405], ["Ga", 1.0, 0.3333, 0.405], ["N", 0.0, 0.5, 0.3922], ["N", 0.1667, 0.8333, 0.3922], ["N", 0.0, 0.0, 0.3922], ["N", 0.1667, 0.3333, 0.3922], ["N", 0.3333, 0.6667, 0.3922], ["N", 0.3333, 0.1667, 0.3922], ["N", 0.5, 0.5, 0.3922], ["N", 0.6667, 0.8333, 0.3922], ["N", 0.5, 0.0, 0.3922], ["N", 0.6667, 0.3333, 0.3922], ["N", 0.8333, 0.6667, 0.3922], ["N", 0.8333, 0.1667, 0.3922], ["Ga", 0.0, 0.5, 0.3531], ["Ga", 0.1667, 0.8333, 0.3531], ["Ga", 0.0, 0.0, 0.3531], ["Ga", 0.1667, 0.3333, 0.3531], ["Ga", 0.3333, 0.6667, 0.3531], ["Ga", 0.3333, 0.1667, 0.3531], ["Ga", 0.5, 0.5, 0.3531], ["Ga", 0.6667, 0.8333, 0.3531], ["Ga", 0.5, 0.0, 0.3531], ["Ga", 0.6667, 0.3333, 0.3531], ["Ga", 0.8333, 0.6667, 0.3531], ["Ga", 0.8333, 0.1667, 0.3531], ["N", 0.1667, 0.6667, 0.3403], ["N", 0.3333, 1.0, 0.3403], ["N", 0.1667, 0.1667, 0.3403], ["N", 0.3333, 0.5, 0.3403], ["N", 0.5, 0.8333, 0.3403], ["N", 0.5, 0.3333, 0.3403], ["N", 0.6667, 0.6667, 0.3403], ["N", 0.8333, 1.0, 0.3403], ["N", 0.6667, 0.1667, 0.3403], ["N", 0.8333, 0.5, 0.3403], ["N", 0.0, 0.8333, 0.3403], ["N", 1.0, 0.3333, 0.3403], ["H", 0.3333, 1.0, 0.3199], ["H", 0.1667, 0.1667, 0.3199], ["H", 0.3333, 0.5, 0.3199], ["H", 0.5, 0.8333, 0.3199], ["H", 0.6667, 0.6667, 0.3199], ["H", 0.6667, 0.1667, 0.3199], ["H", 0.8333, 0.5, 0.3199], ["H", 0.0, 0.8333, 0.3199], ["H", 1.0, 0.3333, 0.3199], ["Ga", 0.9954, 0.4972, 0.9997], ["Ga", 0.1668, 0.8311, 0.9979], ["Ga", 0.0026, 0.0031, 0.9997], ["Ga", 0.1732, 0.337, 0.9991], ["Ga", 0.3495, 0.6678, 0.001], ["Ga", 0.3396, 0.1735, 0.999], ["Ga", 0.5003, 0.512, 0.0047], ["Ga", 0.6391, 0.8151, 0.0017], ["Ga", 0.4989, 0.0041, 0.9999], ["Ga", 0.6685, 0.3506, 0.9956], ["Ga", 0.8321, 0.6735, 0.0018], ["Ga", 0.8288, 0.1623, 0.9975], ["N", 0.1717, 0.6642, 0.0104], ["N", 0.3305, 0.0019, 0.0118], ["N", 0.1692, 0.1694, 0.0121], ["N", 0.3299, 0.4986, 0.0153], ["N", 0.4946, 0.8419, 0.0158], ["N", 0.4986, 0.342, 0.013], ["N", 0.6677, 0.6696, 0.0157], ["N", 0.8237, 0.9901, 0.0102], ["N", 0.6678, 0.1714, 0.0114], ["N", 0.8375, 0.5091, 0.0133], ["N", 0.0045, 0.8375, 0.0126], ["N", 0.9995, 0.3293, 0.0111], ["Ga", 0.1674, 0.6666, 0.0508], ["Ga", 0.3329, 1.0, 0.0511], ["Ga", 0.1679, 0.1676, 0.0513], ["Ga", 0.3318, 0.4993, 0.0534], ["Ga", 0.4994, 0.8352, 0.0534], ["Ga", 0.5004, 0.3333, 0.0519], ["Ga", 0.6678, 0.6674, 0.0538], ["Ga", 0.8317, 0.9989, 0.0507], ["Ga", 0.667, 0.1676, 0.0505], ["Ga", 0.833, 0.5002, 0.0517], ["Ga", 0.0013, 0.8341, 0.0515], ["Ga", 0.9997, 0.3324, 0.0509], ["N", 0.0, 0.5, 0.0647], ["N", 0.1667, 0.8333, 0.0647], ["N", 0.0, 0.0, 0.0647], ["N", 0.1667, 0.3333, 0.0647], ["N", 0.3333, 0.6667, 0.0647], ["N", 0.3333, 0.1667, 0.0647], ["N", 0.5, 0.5, 0.0647], ["N", 0.6667, 0.8333, 0.0647], ["N", 0.5, 0.0, 0.0647], ["N", 0.6667, 0.3333, 0.0647], ["N", 0.8333, 0.6667, 0.0647], ["N", 0.8333, 0.1667, 0.0647], ["Ga", 0.0, 0.5, 0.1038], ["Ga", 0.1667, 0.8333, 0.1038], ["Ga", 0.0, 0.0, 0.1038], ["Ga", 0.1667, 0.3333, 0.1038], ["Ga", 0.3333, 0.6667, 0.1038], ["Ga", 0.3333, 0.1667, 0.1038], ["Ga", 0.5, 0.5, 0.1038], ["Ga", 0.6667, 0.8333, 0.1038], ["Ga", 0.5, 0.0, 0.1038], ["Ga", 0.6667, 0.3333, 0.1038], ["Ga", 0.8333, 0.6667, 0.1038], ["Ga", 0.8333, 0.1667, 0.1038], ["N", 0.1667, 0.6667, 0.1166], ["N", 0.3333, 1.0, 0.1166], ["N", 0.1667, 0.1667, 0.1166], ["N", 0.3333, 0.5, 0.1166], ["N", 0.5, 0.8333, 0.1166], ["N", 0.5, 0.3333, 0.1166], ["N", 0.6667, 0.6667, 0.1166], ["N", 0.8333, 1.0, 0.1166], ["N", 0.6667, 0.1667, 0.1166], ["N", 0.8333, 0.5, 0.1166], ["N", 0.0, 0.8333, 0.1166], ["N", 1.0, 0.3333, 0.1166], ["Ga", 0.1667, 0.6667, 0.1557], ["Ga", 0.3333, 1.0, 0.1557], ["Ga", 0.1667, 0.1667, 0.1557], ["Ga", 0.3333, 0.5, 0.1557], ["Ga", 0.5, 0.8333, 0.1557], ["Ga", 0.5, 0.3333, 0.1557], ["Ga", 0.6667, 0.6667, 0.1557], ["Ga", 0.8333, 1.0, 0.1557], ["Ga", 0.6667, 0.1667, 0.1557], ["Ga", 0.8333, 0.5, 0.1557], ["Ga", 0.0, 0.8333, 0.1557], ["Ga", 1.0, 0.3333, 0.1557], ["N", 0.0, 0.5, 0.1685], ["N", 0.1667, 0.8333, 0.1685], ["N", 0.0, 0.0, 0.1685], ["N", 0.1667, 0.3333, 0.1685], ["N", 0.3333, 0.6667, 0.1685], ["N", 0.3333, 0.1667, 0.1685], ["N", 0.5, 0.5, 0.1685], ["N", 0.6667, 0.8333, 0.1685], ["N", 0.5, 0.0, 0.1685], ["N", 0.6667, 0.3333, 0.1685], ["N", 0.8333, 0.6667, 0.1685], ["N", 0.8333, 0.1667, 0.1685], ["Ga", 0.0, 0.5, 0.2076], ["Ga", 0.1667, 0.8333, 0.2076], ["Ga", 0.0, 0.0, 0.2076], ["Ga", 0.1667, 0.3333, 0.2076], ["Ga", 0.3333, 0.6667, 0.2076], ["Ga", 0.3333, 0.1667, 0.2076], ["Ga", 0.5, 0.5, 0.2076], ["Ga", 0.6667, 0.8333, 0.2076], ["Ga", 0.5, 0.0, 0.2076], ["Ga", 0.6667, 0.3333, 0.2076], ["Ga", 0.8333, 0.6667, 0.2076], ["Ga", 0.8333, 0.1667, 0.2076], ["N", 0.1667, 0.6667, 0.2204], ["N", 0.3333, 1.0, 0.2204], ["N", 0.1667, 0.1667, 0.2204], ["N", 0.3333, 0.5, 0.2204], ["N", 0.5, 0.8333, 0.2204], ["N", 0.5, 0.3333, 0.2204], ["N", 0.6667, 0.6667, 0.2204], ["N", 0.8333, 1.0, 0.2204], ["N", 0.6667, 0.1667, 0.2204], ["N", 0.8333, 0.5, 0.2204], ["N", 0.0, 0.8333, 0.2204], ["N", 1.0, 0.3333, 0.2204], ["H", 0.3333, 1.0, 0.2408], ["H", 0.1667, 0.1667, 0.2408], ["H", 0.3333, 0.5, 0.2408], ["H", 0.5, 0.8333, 0.2408], ["H", 0.6667, 0.6667, 0.2408], ["H", 0.6667, 0.1667, 0.2408], ["H", 0.8333, 0.5, 0.2408], ["H", 0.0, 0.8333, 0.2408], ["H", 1.0, 0.3333, 0.2408], ["O", 0.1521, 0.8149, 0.9606], ["La", 0.2408, 0.3116, 0.7518], ["La", 0.9202, 0.8755, 0.7481], ["O", 0.2083, 0.5564, 0.6578], ["N", 0.51, 0.7587, 0.7071], ["O", 0.8123, 0.0142, 0.731], ["La", 0.0721, 0.4059, 0.6935], ["O", 0.6828, 0.4417, 0.9223], ["La", 0.9212, 0.6317, 0.9378], ["N", 0.5945, 0.3052, 0.6497], ["O", 0.5699, 0.9744, 0.6628], ["O", 0.9558, 0.6825, 0.6493], ["N", 0.2443, 0.3221, 0.7027], ["La", 0.7718, 0.9508, 0.6827], ["O", 0.9353, 0.6692, 0.7505], ["O", 0.9712, 0.8916, 0.7018], ["O", 0.836, 0.6887, 0.5983], ["La", 0.8985, 0.1674, 0.6217], ["N", 0.8091, 0.1035, 0.7982], ["N", 0.1395, 0.6496, 0.8032], ["N", 0.3757, 0.0582, 0.8045], ["O", 0.0953, 0.4155, 0.746], ["O", 0.2205, 0.3765, 0.963], ["La", 0.504, 0.4124, 0.8095], ["La", 0.7283, 0.8561, 0.8143], ["O", 0.9825, 0.4426, 0.5987], ["N", 0.7218, 0.4308, 0.7976], ["N", 0.5082, 0.9227, 0.8515], ["O", 0.8416, 0.295, 0.9077], ["O", 0.1562, 0.068, 0.7556], ["La", 0.3588, 0.814, 0.6863], ["O", 0.4855, 0.0244, 0.5996], ["La", 0.1472, 0.6484, 0.8763], ["La", 0.0369, 0.3568, 0.937], ["La", 0.7035, 0.4384, 0.7484], ["O", 0.011, 0.0183, 0.9627], ["O", 0.9174, 0.6233, 0.8636], ["La", 0.2027, 0.0894, 0.6912], ["N", 0.4866, 0.4162, 0.6007], ["La", 0.7096, 0.0693, 0.885], ["La", 0.418, 0.1675, 0.6207], ["O", 0.4386, 0.5214, 0.8993], ["O", 0.1612, 0.8441, 0.5991], ["O", 0.5457, 0.1453, 0.8985], ["La", 0.3981, 0.0779, 0.7522], ["N", 0.504, 0.6206, 0.8282], ["La", 0.8602, 0.2126, 0.7543], ["La", 0.3681, 0.8491, 0.8093], ["La", 0.7854, 0.8848, 0.9459], ["O", 0.2165, 0.0601, 0.6476], ["La", 0.2562, 0.5202, 0.8178], ["La", 0.1168, 0.6394, 0.6219], ["O", 0.14, 0.663, 0.7063], ["O", 0.1756, 0.8769, 0.8932], ["La", 0.3887, 0.7776, 0.9403], ["O", 0.9407, 0.848, 0.8132], ["N", 0.0697, 0.1602, 0.5924], ["N", 0.3711, 0.8115, 0.8594], ["N", 0.7295, 0.0095, 0.5888], ["La", 0.9212, 0.6472, 0.695], ["O", 0.6868, 0.5581, 0.7079], ["O", 0.4927, 0.9858, 0.9625], ["O", 0.1564, 0.4304, 0.8582], ["O", 0.9145, 0.8443, 0.916], ["O", 0.8268, 0.1535, 0.9597], ["La", 0.3698, 0.0412, 0.8683], ["O", 0.4997, 0.3096, 0.853], ["La", 0.5628, 0.8742, 0.6202], ["La", 0.6529, 0.2119, 0.9432], ["O", 0.5246, 0.5966, 0.6493], ["La", 0.6575, 0.2117, 0.6832], ["La", 0.6867, 0.5365, 0.6307], ["O", 0.1719, 0.0833, 0.8544], ["La", 0.713, 0.3889, 0.8794], ["N", 0.8342, 0.9837, 0.8571], ["La", 0.4815, 0.5363, 0.6941], ["La", 0.1809, 0.0149, 0.9365], ["La", 0.9583, 0.2031, 0.8357], ["La", 0.166, 0.0643, 0.8074], ["O", 0.8775, 0.2069, 0.6718], ["N", 0.3476, 0.6649, 0.6025], ["O", 0.4645, 0.348, 0.759], ["La", 0.4377, 0.4096, 0.9397], ["O", 0.7019, 0.7753, 0.7694], ["O", 0.9607, 0.476, 0.9629], ["O", 0.8475, 0.4014, 0.7104], ["O", 0.3672, 0.1896, 0.9619], ["La", 0.1318, 0.6416, 0.7533], ["La", 0.3021, 0.3284, 0.8716], ["La", 0.5266, 0.7172, 0.873], ["O", 0.3854, 0.0382, 0.7039], ["O", 0.272, 0.2289, 0.9113], ["La", 0.9739, 0.8771, 0.8713], ["O", 0.8081, 0.6986, 0.9656], ["N", 0.498, 0.69, 0.9721], ["La", 0.0019, 0.8961, 0.6241], ["N", 0.2314, 0.3073, 0.8037], ["N", 0.639, 0.1844, 0.7558], ["O", 0.1673, 0.596, 0.9186], ["O", 0.3616, 0.8413, 0.7601], ["La", 0.3261, 0.4731, 0.6238], ["La", 0.5807, 0.8619, 0.7476], ["La", 0.9223, 0.6247, 0.8144], ["O", 0.5997, 0.866, 0.9139], ["O", 0.7822, 0.2501, 0.8494], ["N", 0.8342, 0.9512, 0.6401], ["La", 0.6462, 0.1922, 0.8094]]}, "definitions": "The barrier for holes is the channel's valence edge less the insulator's, and that for electrons is the insulator's conduction edge less the channel's. By our own rule, the glass's valence edge passes over one filled level for every 20 anions, which in oxides usually puts it 0.2 to 0.7 eV under the highest, and with nitrogen can put it further. Its conduction edge passes over up to as many empty levels that are spread over fewer than ten atoms.", "run_times": ["r²SCAN and HSE06 on the channel's crystal (4 atoms): 11 s on 16 vCPUs (Intel Xeon).", "melt, quench and vibrations of the glass with PET-MAD, 6 runs (92 atoms): 809 to 1,671 s each on 4 vCPUs (AMD EPYC, Intel Xeon).", "r²SCAN relaxation of the glass in the DFT code, 6 runs (92 atoms): 412 to 1,314 s each on 16 vCPUs (AMD EPYC).", "levels of the glass in the DFT code, once with HSE06 and twice with dielectric-dependent PBE0, 6 runs (92 atoms): 327 to 481 s each on 16 vCPUs (AMD EPYC).", "melt and quench of the insulator on the channel with PET-MAD, 10 runs (275 atoms): 1,224 to 1,689 s each on 16 vCPUs (AMD EPYC).", "r²SCAN relaxation of the stack in the DFT code, 10 runs (365 atoms): 726 to 2,485 s each on 16 vCPUs (AMD EPYC, Intel Xeon)."]}